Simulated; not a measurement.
{"formula": "KOsONCl5", "space_group": "P2_1/m", "property": "refractive index and optical absorption", "method": {"name": "r²SCAN+rVV10 by independent particles, moved to HSE06's gap, without excitons, local fields, phonons or spin–orbit coupling", "program": "dft", "known_error": "We have no test on magnets, and in our tests on 54 other crystals with direct gaps over 1.2 eV, it missed the refractive index measured below the gap by 3% on average."}, "notes": ["In a magnet one shift for all transitions is crude, and those within an ion's own shell, which colour many such crystals, are missing. Local fields would lower the index and the absorption most for light polarised perpendicular to its layers. In our tests on four layered semiconductors, that index less the one within the layers was 0.2 to 0.6 too high, so a large birefringence may be half the real one, and a small one many times too small or of the wrong sign. If p, d or f levels of Os form a band edge, spin–orbit coupling mixes them, which can brighten a weak or forbidden transition, though not one that parity forbids, and can shrink the spread between polarisations.", "Spin–orbit coupling, which is left out, may change the gap and this spectrum.", "The onsets share the error of HSE06's gap. In our one test on a magnet of a 4d or 5d metal HSE06's gap was about 2 eV wider than the measured one, and in 44 magnetic insulators of 3d metals it missed by 0.7 eV on average.", "The remaining notes are on the crystal's structure and ground state.", "Without a U, the gap in r²SCAN+rVV10 of a compound with moments on an open d shell can be several times too narrow.", "The magnetic orders were compared without spin–orbit coupling, which is strong on Os, and can change which is lowest.", "r²SCAN+rVV10 can choose the wrong magnetic order, or give one to a crystal that really has none."], "values": {"refractive_index_at_long_wavelengths": 2.06, "electronic_permittivity": 4.26, "refractive_index_at_589_nm": 2.56, "refractive_index_at_589_nm_by_polarisation": {"along b": 3.04, "perpendicular to the ab plane": 2.24, "along a": 2.4}, "birefringence_at_long_wavelengths": 0.17, "birefringence_at_589_nm": 0.805, "abbe_number": null, "onset_of_direct_absorption_at_1_per_μm_eV": 2.04, "onset_above_band_gap_eV": 0.0, "onset_of_direct_absorption_at_10_per_μm_eV": 2.06, "direct_absorption_at_589_nm_per_μm": 21, "efficiency_of_an_ideal_solar_cell_0.5_μm_thick_by_direct_absorption_percent": 21.7}, "structure": {"cell": {"a": 5.763, "b": 6.783, "c": 11.186, "beta": 100.55}, "sites": [["K", "2e", 0.2314, 0.25, 0.4112], ["Os", "2e", 0.0556, 0.25, 0.7705], ["O", "2e", 0.4386, 0.25, 0.9774], ["N", "2e", 0.2842, 0.25, 0.8972], ["Cl", "2e", 0.7555, 0.25, 0.5935], ["Cl", "4f", 0.1594, 0.5049, 0.1544], ["Cl", "4f", 0.2397, 0.007, 0.6705]], "relaxed_in": "r²SCAN+rVV10", "starting_structure": "a calculated one from the Open Quantum Materials Database"}, "ground_state": {"method": "r²SCAN+rVV10", "program": "dft", "energy_above_hull_meV_per_atom": 17, "magnetic_order": "antiferromagnetic"}, "notes_on_the_results": {"notes": ["Every transition is moved up by 0.95 eV, which makes the least direct gap 2.04 eV, as in HSE06. That is also its band gap, to within 0.02 eV.", "The transition across r²SCAN+rVV10's least direct gap is weak: its Kane energy 2|p|²/m is 0.12 eV, as a mean over polarisations. Several states lie at each end, and the Kane energy is summed over those at one end. The first transition at that point whose mean Kane energy is 1 eV or more lies 2.63 eV higher. But absorption is strong just above that gap, so the transition across the least direct gap doesn't describe the edge.", "Some polarisation reaches 1 per μm at 2.04 eV, and at 2.48 eV all of them do, a spread of 0.44 eV. The first polarisation lies along b and the last at 29° from c, 86° apart.", "Up to 9 eV, the mean ε₂, smoothed by 0.1 eV, has 5 peaks, of which the lowest in energy and the most prominent are 2.4 at 2.1 eV, 3.9 at 4.7 eV, 3.6 at 6.7 eV and 4.2 at 7.5 eV.", "Light of 589 nm lies above the direct gap, so the index there is the real part of a complex one, which we haven't tested and which can change fast with the wavelength. The mean index doesn't rise from 656 nm to 486, where it is 2.36 and 2.16, so it has no Abbe number.", "The mean indices, the absorption, its onsets and the efficiency are from n and k averaged over the three principal polarisations, whose permittivities are the eigenvalues of the complex tensor. The electronic permittivity is the mean of those eigenvalues in the static limit, and so needn't be the mean index squared. At 589 nm the three polarisations have indices of 2.24, 2.40 and 3.04, and coefficients 4πk/λ of 0.43, 0.61 and 63 per μm. The onsets that are given for single polarisations are for linear ones, which needn't be these. Where the polarisations differ much, a real film or powder can be far from their mean, depending on its grains' size and orientation.", "Sunlight (AM1.5G) offers 13.8 mA/cm² above the band gap of 2.03 eV, of which a film 500 nm thick on a mirror, with no reflection at its front, absorbs 13.6. With only the radiative loss of a perfect absorber with that gap, a film's efficiency would be 21.7%.", "The remaining notes are on the crystal's structure and ground state.", "Started from a learned potential's guess instead, DFT relaxes the crystal into another form, with space group P2_1/m and 24.91 Å³ per atom, which is 4 meV per atom lower."]}, "run_times": {"this_property": ["HSE06 single point with band energies (36 atoms, 8 k-points, bands at 7 k-points, spin-polarised): 2.3 min on 32 vCPUs (Intel Xeon).", "r²SCAN+rVV10 single point with independent-particle optics (36 atoms, 56 k-points, 320 bands, k·p interpolation between the k-points, spin-polarised): 4.7 min on 16 vCPUs (Intel Xeon).", "r²SCAN+rVV10 single point with independent-particle optics (36 atoms, 56 k-points, 1 k-point for the optics, 73 empty bands, spin-polarised): 1.8 min on 16 vCPUs (AMD EPYC).", "Together these used 2.9 vCPU-hours."]}}